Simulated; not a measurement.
{"formula": "MgIn2Te2Se2", "space_group": "C2", "property": "refractive index and optical absorption", "method": {"name": "r²SCAN+rVV10 by independent particles, moved to HSE06's gap, without excitons, local fields, phonons or spin–orbit coupling", "program": "dft", "known_error": "In our tests on 54 crystals with direct gaps over 1.2 eV, it missed the refractive index measured below the gap by 3% on average, while Abbe numbers were about a quarter too high, and absorption near the edge was often only half the measured."}, "notes": ["If p, d or f levels of Te form a band edge, spin–orbit coupling mixes them, which can shrink the spread between polarisations.", "The onsets share the error of HSE06's gap. In our tests on 150 semiconductors to which it gave 1 to 4 eV, HSE06 missed the measured gap by 0.3 eV on average, and was up to about 1 eV too narrow in ionic ones.", "The remaining notes are on the crystal's structure and ground state.", "The gap in r²SCAN+rVV10 is typically 20 to 30% too narrow, by our tests.", "With spin–orbit coupling a gap in r²SCAN+rVV10 is usually too narrow, so it needn't be nearer the real one than the gap without."], "caution": "Some of these results are doubtful; see the notes after them.", "values": {"refractive_index_at_long_wavelengths": 2.63, "electronic_permittivity": 6.9, "refractive_index_at_589_nm": 3.02, "refractive_index_at_589_nm_by_polarisation": {"nearly perpendicular to the ab plane": 2.95, "along b": 2.96, "at 6° from a": 3.14}, "birefringence_at_long_wavelengths": 0.103, "birefringence_at_589_nm": 0.193, "abbe_number": null, "onset_of_direct_absorption_at_1_per_μm_eV": 2.09, "onset_above_band_gap_eV": 0.19, "onset_of_direct_absorption_at_10_per_μm_eV": 2.72, "direct_absorption_at_589_nm_per_μm": 1.0, "efficiency_of_an_ideal_solar_cell_0.5_μm_thick_by_direct_absorption_percent": 20.4}, "structure": {"cell": {"a": 8.548, "b": 11.88, "c": 6.066, "beta": 133.76}, "sites": [["Mg", "2a", 0, 0, 0], ["In", "2a", 0, 0.5098, 0], ["In", "2b", 0, 0.2686, 0.5], ["Te", "4c", 0.225, 0.6492, 0.5089], ["Se", "4c", 0.2443, 0.8795, 0.9829]], "relaxed_in": "r²SCAN+rVV10", "starting_structure": "a calculated one, made by putting other elements into a structure from the Materials Project or the Crystallography Open Database and relaxing it with the learned potential PET-OMat"}, "ground_state": {"method": "r²SCAN+rVV10", "program": "dft", "energy_above_hull_meV_per_atom": 41, "magnetic_order": "none"}, "notes_on_the_results": {"notes": ["Every transition is moved up by 0.36 eV, which makes the least direct gap 1.90 eV, as in HSE06. That is also its band gap.", "The transition across r²SCAN+rVV10's least direct gap, at Γ, is allowed: its Kane energy 2|p|²/m is 2.56 eV, as a mean over polarisations.", "Some polarisation reaches 1 per μm at 1.93 eV, and at 2.19 eV all of them do, a spread of 0.26 eV. The first polarisation lies at 4° from a and the last perpendicular to the ab plane, 89° apart.", "Up to 9 eV, the mean ε₂, smoothed, has peaks of 6.3 at 3.4 eV and 10 at 5.3 eV.", "Light of 589 nm lies above the direct gap, so the index there is the real part of a complex one, which we haven't tested and which can change fast with the wavelength. The mean index rises by 0.3297 from 656 to 486 nm, for an Abbe number of 6.1, which doesn't count, since the crystal absorbs at or near those wavelengths.", "Sunlight (AM1.5G) offers 16.9 mA/cm² above the band gap of 1.90 eV, of which a film 500 nm thick on a mirror, with no reflection at its front, absorbs 13.8. With only the radiative loss of a perfect absorber with that gap, a film's efficiency would be 20.4%.", "Spin–orbit coupling, which is left out, narrows the least direct gap by 0.16 eV, and may move the onsets by as much. The absorption at 589 nm could then be much stronger."]}, "run_times": {"this_property": ["HSE06 single point with band energies (7 atoms, 45 k-points, bands at 5 k-points): 33 s on 16 vCPUs (AMD EPYC).", "r²SCAN+rVV10 single point with independent-particle optics, 2 runs (7 atoms, 75 k-points): 40 s (1 k-point for the optics, 15 empty bands) and 9.9 min (40 empty bands) on 4 vCPUs (AMD EPYC).", "Together these used 51 vCPU-minutes."]}}